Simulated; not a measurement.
{"formula": "La4CS3", "space_group": "P2/c", "property": "plasma frequency and Fermi velocity", "method": {"name": "r²SCAN", "program": "The DFT code and BoltzTraP2 26.3.1", "known_error": "In our tests on 28 metals, its plasma frequencies missed the measured ones by 13% in the median and were mostly too high, most of all in the magnets Fe and FeSn, at 1.7 and 2.6 times the measured."}, "notes": ["BoltzTraP2 interpolated the bands from 8245 irreducible k-points. The sums over the Fermi surface are at 300 K, without spin–orbit coupling. The plasma frequency is Drude's, unscreened. All electrons are taken to have one mean free path λ, which isn't calculated. Correlations that make electrons heavier are left out."], "values": {"plasma_frequency_eV": 3.34, "rms_fermi_velocity_1e5_m_per_s": 5.21, "resistivity_times_mean_free_path_1e-16_ohm_m2": 24.4, "lowest_plasma_frequency_eV": 2.73, "highest_plasma_frequency_eV": 3.66, "resistivity_times_mean_free_path_along_best_axis_1e-16_ohm_m2": 20.7, "resistivity_times_mean_free_path_along_worst_axis_1e-16_ohm_m2": 33.9}, "structure": {"cell": {"a": 7.181, "b": 8.259, "c": 7.063, "beta": 109.5}, "sites": [["La", "4g", 0.2234, 0.1112, 0.0032], ["La", "4g", 0.2348, 0.3554, 0.4808], ["C", "2e", 0, 0.1322, 0.25], ["S", "2e", 0, 0.6246, 0.25], ["S", "2f", 0.5, 0.3759, 0.25], ["S", "2f", 0.5, 0.8742, 0.25]], "relaxed_in": "r²SCAN", "starting_structure": "a calculated one from the Alexandria database"}, "ground_state": {"method": "r²SCAN", "program": "dft", "energy_above_hull_meV_per_atom": 4, "magnetic_order": "none"}, "notes_on_the_results": {"notes": ["The plasma frequency is 3.66 eV at 4° from [10−1], 3.55 at 5° from [101] and 2.73 along b, with a root mean square of 3.34. On their own k-mesh, these sums have 0.39 states per eV and atom at the Fermi level.", "The resistivity times λ is 20.7 × 10⁻¹⁶ Ω m² at 9° from the normal to the bc plane, 22.0 at 9° from c and 33.9 along b, with a harmonic mean of 24.4."]}, "run_times": {"this_property": ["r²SCAN single point with band energies, 18 runs (16 atoms, 120 k-points): from 22 s (bands at 63 k-points) to 1.9 min (bands at 1,374 k-points) on 16 vCPUs (AMD EPYC), summing to 21 min.", "BoltzTraP2, band interpolation and Boltzmann transport, 5 runs (16 atoms, 6 bands): from 2 s (63 irreducible k-points) to 43 s (2,976 irreducible k-points) on 4 vCPUs (Intel Xeon), summing to 58 s.", "BoltzTraP2, band interpolation and Boltzmann transport (16 atoms, 6 bands, 8,245 irreducible k-points): 3.2 min on 32 vCPUs (AMD EPYC).", "Together these used 7.5 vCPU-hours."]}}